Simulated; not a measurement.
{"material": "amorphous SiO₂/largely crystalline HfO₂ with an oxide layer of 75% Sr and 25% Ca", "family": "dipole layers between amorphous silica and largely crystalline hafnia", "design": {"dopant": "Sr", "codopant": "Ca", "share": 25}, "added_cations_1e14_per_cm2": {"Ca": 1.81, "Sr": 5.44}, "method": "Learned potentials made this structure. NEP89 quenched the two films, and PET-MAD relaxed them, and then, with every mass set to 25 u, melted the middle of the stack at 5000 K, held it at 3200 K for 4.5 ps, cooled it to 1400 K in 9 ps and then to 100 K, and relaxed it. r²SCAN at 500 eV (PAW, Γ point, dipole correction) then relaxed it for up to 12 steps, towards 0.12 eV/Å. Atoms tagged 0 stayed where the potentials put them, and those tagged 2 moved as one body. The undoped stacks' and crystalline oxides' values were calculated beforehand in the DFT code, with the same PAW files. A threshold shift is the vacuum step of a blank, which is the same stack with a layer of HfO₂, less this stack's.", "check_against_measurements": "This method missed its check: for six elements, differences between mean shifts were 0.32 V off, where 0.25 was allowed and predicting no change gives 0.44. That supports a large change's direction, and not its size. The other quantities are unchecked. No measured shift was compared for Ca. Measured with Sr alone, in other stacks: the most negative of five caps of unknown dose (Kirsch et al., Applied Physics Letters, 2008), whose shifts were 0.25 to 0.6 V in size (Sivasubramani et al., VLSI Symposium 2007).", "limits": "There is no silicon channel, gate metal or fixed charge, and the layer was put at the interface by hand. The potentials have no explicit long-range electrostatics. PET-MAD's energies favour large dipoles more than r²SCAN's do, so it probably exaggerates differences between layers. The slab's free faces can set its gap. The melt's height is fixed by an assumed volume for each oxide, which the added thickness mostly repeats.", "note": "This is one small glass. Its step scatters from glass to glass by 0.6 to 1.2 V, depending on the layer, so only the mean of many is a prediction. A state's shares are as the DFT code divides it among the atoms, and another division would give other shares.", "zero_of_the_shifts": "The blank only adds HfO₂ to HfO₂, which should shift nothing, yet its vacuum step lies 0.26 ± 0.05 V from that of the stack with no layer, for an unknown cause. So the zero of these shifts is unsure by about that much, and those from the blank were mostly more negative than the measured ones.", "threshold_shift_of_all_cells_V": {"mean": -1.085, "standard_error": 0.088, "cells": 127, "mean_from_the_stack_with_no_layer": -0.816}, "r2SCAN": {"vacuum_step_hafnia_less_silica_eV": 0.605, "slab_gap_eV": 3.651, "highest_filled_state_shares": {"Si": 0.0, "O": 0.96, "Hf": 0.04, "Ca": 0.0, "Sr": 0.0}, "lowest_empty_state_shares": {"Si": 0.21, "O": 0.72, "Hf": 0.01, "Ca": 0.01, "Sr": 0.06}, "threshold_shift_V": -2.149, "largest_force_left_eV_per_angstrom": 0.081, "dopants": {"Ca": {"effective_coordination_number": 5.12, "oxygen_bond_angstrom": 2.385, "share_of_its_oxygens_on_Si": 0.17, "share_of_its_oxygens_on_Hf": 0.83}, "Sr": {"effective_coordination_number": 5.3, "oxygen_bond_angstrom": 2.507, "share_of_its_oxygens_on_Si": 0.32, "share_of_its_oxygens_on_Hf": 0.71}}, "Si_O_Si_bridges": 45, "oxygens_on_one_Si": 6, "O_O_bonds": 0}, "structure_from_the_learned_potentials": {"cell_angstrom": [10.5, 10.5, 29.0], "elements": "Si O Si Si Si O O O O Si O O Si O O O O O Si O O Si O O Si Si O Si O Si O O O O Si O O Si O Si O O O Si Si O Si Si Si O Si O O O Si O O O O O O O O Si O O O O O Si O O Hf O Hf O O O O O O Hf O O O Hf Hf O Hf O O Hf Hf Hf O O Hf O Hf O O Hf Hf Hf O Hf O O O Hf O O Hf Hf Hf O O O O O O Hf O O Hf O O O O O O O O O O Hf O O Hf Hf O O O O Ca O Sr O O Sr Sr O O O Sr Sr O Sr O Ca", "tags": "0000100111000100000111001101100111011011100001101100001110011011110010002212121222122121222221112111211221222211221221211221112222211111121111111111111111111111", "positions_angstrom": [[8.664, 9.329, 6.305], [10.185, 8.838, 6.244], [7.684, 6.596, 6.158], [7.259, 2.282, 8.584], [8.243, 8.595, 11.497], [2.057, 10.131, 6.226], [5.978, 1.662, 7.79], [2.912, 5.659, 11.287], [5.082, 9.397, 10.266], [2.848, 2.416, 9.103], [9.453, 3.037, 5.311], [3.985, 9.291, 7.701], [4.941, 5.082, 6.331], [10.414, 1.377, 10.366], [10.035, 4.465, 7.56], [1.264, 8.725, 8.29], [8.048, 9.364, 7.825], [1.68, 3.224, 8.357], [7.469, 8.053, 8.624], [4.681, 7.546, 12.105], [3.223, 7.752, 9.609], [1.313, 10.367, 13.962], [6.226, 5.941, 5.815], [8.746, 0.332, 5.694], [5.261, 4.458, 9.31], [4.373, 5.941, 11.96], [8.416, 2.32, 7.468], [8.932, 1.024, 10.966], [4.174, 3.274, 9.414], [5.539, 1.998, 6.244], [4.389, 0.881, 5.974], [0.717, 6.147, 12.669], [0.787, 7.829, 10.805], [7.804, 1.503, 9.868], [3.386, 0.126, 7.015], [2.43, 1.983, 10.608], [0.67, 4.903, 10.106], [2.026, 5.938, 6.178], [8.993, 9.914, 11.01], [5.24, 9.081, 11.869], [6.755, 3.742, 9.185], [6.88, 1.986, 5.321], [7.811, 8.13, 5.556], [4.512, 8.522, 9.002], [0.859, 4.606, 8.474], [8.547, 1.678, 12.342], [1.316, 0.862, 10.982], [1.22, 8.806, 6.668], [1.451, 5.026, 11.612], [5.368, 5.304, 10.709], [9.922, 4.499, 5.931], [8.8, 5.603, 5.536], [1.813, 5.718, 7.779], [5.887, 7.891, 8.484], [0.408, 7.72, 12.386], [1.497, 3.748, 12.536], [6.886, 8.924, 12.311], [4.932, 5.23, 7.934], [3.539, 5.602, 5.713], [1.27, 0.757, 12.574], [1.959, 10.012, 10.394], [0.9, 5.006, 5.415], [4.805, 10.343, 12.695], [1.8, 8.538, 9.772], [7.934, 7.776, 10.144], [9.261, 7.838, 12.528], [4.967, 3.49, 6.02], [1.839, 7.519, 5.925], [6.432, 5.229, 16.207], [8.409, 1.913, 5.897], [7.998, 6.759, 7.772], [3.024, 1.074, 8.259], [6.156, 5.137, 22.163], [7.268, 3.387, 21.873], [5.161, 10.396, 19.514], [9.989, 10.384, 21.675], [4.627, 1.357, 17.98], [7.599, 1.638, 23.687], [7.168, 7.918, 17.148], [4.79, 1.634, 23.639], [9.988, 3.38, 21.671], [3.492, 10.384, 23.262], [3.396, 3.842, 18.653], [2.02, 10.383, 21.87], [7.27, 10.389, 21.873], [8.146, 4.33, 17.001], [0.904, 1.634, 22.152], [6.794, 3.05, 18.179], [0.906, 8.634, 22.155], [2.348, 8.635, 23.684], [2.347, 1.637, 23.678], [8.744, 3.384, 23.26], [0.906, 5.133, 22.153], [1.372, 3.918, 18.34], [7.318, 2.799, 15.566], [10.059, 7.934, 17.63], [6.157, 8.638, 22.161], [9.975, 0.156, 18.478], [9.959, 6.943, 19.32], [6.039, 5.106, 20.005], [4.74, 10.387, 21.679], [0.005, 1.162, 16.748], [6.607, 6.945, 18.873], [8.743, 10.386, 23.262], [7.601, 5.135, 23.689], [3.439, 1.433, 16.267], [10.042, 1.635, 23.631], [4.79, 5.136, 23.638], [2.018, 6.884, 21.871], [6.154, 1.637, 22.162], [7.254, 5.196, 13.479], [5.347, 0.716, 15.576], [3.493, 6.883, 23.263], [3.49, 3.384, 23.262], [1.405, 10.355, 19.291], [9.987, 6.883, 21.671], [4.79, 8.634, 23.634], [1.798, 0.297, 17.365], [2.347, 5.134, 23.684], [2.698, 0.359, 14.643], [6.946, 0.01, 18.48], [8.746, 6.884, 23.263], [7.6, 8.64, 23.688], [1.064, 1.693, 19.996], [5.187, 3.402, 19.436], [0.737, 5.236, 19.797], [4.739, 6.884, 21.678], [10.042, 5.132, 23.628], [4.739, 3.384, 21.679], [2.019, 3.386, 21.866], [10.042, 8.629, 23.631], [1.548, 2.58, 16.467], [0.931, 8.461, 20.013], [9.78, 2.974, 17.694], [4.735, 6.801, 18.274], [8.514, 9.236, 17.83], [4.099, 3.152, 15.387], [7.268, 6.888, 21.878], [6.006, 4.059, 14.465], [6.639, 1.351, 16.907], [8.416, 0.368, 16.414], [8.342, 8.137, 19.579], [5.805, 8.544, 20.039], [8.397, 5.666, 18.571], [6.767, 0.815, 13.679], [4.466, 5.206, 13.382], [7.88, 6.94, 14.954], [1.109, 8.786, 13.391], [9.264, 5.185, 15.681], [7.666, 3.878, 11.67], [8.837, 1.989, 19.804], [1.593, 5.268, 17.04], [0.109, 0.292, 14.917], [5.943, 2.733, 12.968], [3.597, 2.151, 12.912], [0.801, 4.427, 14.873], [3.323, 9.687, 19.308], [3.949, 5.434, 16.619], [5.931, 1.675, 20.185], [3.371, 7.467, 19.84]]}, "structure_after_r2SCAN": {"cell_angstrom": [10.5, 10.5, 29.0], "elements": "Si O Si Si Si O O O O Si O O Si O O O O O Si O O Si O O Si Si O Si O Si O O O O Si O O Si O Si O O O Si Si O Si Si Si O Si O O O Si O O O O O O O O Si O O O O O Si O O Hf O Hf O O O O O O Hf O O O Hf Hf O Hf O O Hf Hf Hf O O Hf O Hf O O Hf Hf Hf O Hf O O O Hf O O Hf Hf Hf O O O O O O Hf O O Hf O O O O O O O O O O Hf O O Hf Hf O O O O Ca O Sr O O Sr Sr O O O Sr Sr O Sr O Ca", "tags": "0000100111000100000111001101100111011011100001101100001110011011110010002212121222122121222221112111211221222211221221211221112222211111121111111111111111111111", "positions_angstrom": [[8.664, 9.329, 6.305], [10.185, 8.838, 6.244], [7.684, 6.596, 6.158], [7.259, 2.282, 8.584], [8.173, 8.554, 11.53], [2.057, 10.131, 6.226], [5.978, 1.662, 7.79], [2.82, 5.602, 11.162], [5.068, 9.372, 10.275], [2.83, 2.404, 9.113], [9.453, 3.037, 5.311], [3.985, 9.291, 7.701], [4.941, 5.082, 6.331], [10.357, 1.237, 10.211], [10.035, 4.465, 7.56], [1.264, 8.725, 8.29], [8.048, 9.364, 7.825], [1.68, 3.224, 8.357], [7.469, 8.053, 8.624], [4.517, 7.514, 12.062], [3.226, 7.712, 9.563], [1.089, 10.256, 13.84], [6.226, 5.941, 5.815], [8.746, 0.332, 5.694], [5.234, 4.443, 9.308], [4.245, 5.908, 11.906], [8.416, 2.32, 7.468], [8.905, 1.043, 10.958], [4.162, 3.247, 9.41], [5.539, 1.998, 6.244], [4.389, 0.881, 5.974], [0.648, 6.054, 12.589], [0.731, 7.773, 10.73], [7.76, 1.461, 9.85], [3.386, 0.126, 7.015], [2.364, 1.924, 10.578], [0.576, 4.882, 10.064], [2.026, 5.938, 6.178], [8.862, 9.944, 11.181], [5.178, 9.008, 11.88], [6.739, 3.743, 9.167], [6.88, 1.986, 5.321], [7.811, 8.13, 5.556], [4.512, 8.522, 9.002], [0.859, 4.606, 8.474], [8.586, 1.828, 12.282], [1.248, 0.788, 10.9], [1.22, 8.806, 6.668], [1.386, 4.944, 11.547], [5.299, 5.302, 10.69], [9.922, 4.499, 5.931], [8.8, 5.603, 5.536], [1.813, 5.718, 7.779], [5.887, 7.891, 8.484], [0.338, 7.618, 12.304], [1.404, 3.638, 12.415], [6.793, 8.738, 12.328], [4.932, 5.23, 7.934], [3.539, 5.602, 5.713], [1.064, 0.675, 12.474], [1.988, 9.951, 10.393], [0.9, 5.006, 5.415], [4.789, 10.286, 12.69], [1.803, 8.486, 9.763], [7.954, 7.797, 10.125], [9.203, 7.73, 12.476], [4.967, 3.49, 6.02], [1.839, 7.519, 5.925], [6.118, 5.101, 16.081], [8.409, 1.913, 5.897], [7.998, 6.759, 7.772], [3.024, 1.074, 8.259], [5.734, 4.964, 21.882], [6.845, 3.214, 21.592], [4.772, 10.219, 19.271], [9.566, 10.212, 21.394], [4.264, 1.253, 17.792], [7.176, 1.465, 23.406], [6.734, 7.795, 16.92], [4.367, 1.461, 23.358], [9.566, 3.207, 21.39], [3.069, 10.211, 22.981], [3.006, 3.666, 18.379], [1.597, 10.21, 21.589], [6.847, 10.216, 21.592], [7.836, 4.158, 16.816], [0.482, 1.461, 21.871], [6.461, 2.904, 17.966], [0.484, 8.461, 21.874], [1.925, 8.462, 23.403], [1.924, 1.464, 23.397], [8.321, 3.211, 22.979], [0.483, 4.96, 21.872], [0.993, 3.758, 18.126], [7.024, 2.673, 15.358], [9.609, 7.742, 17.303], [5.734, 8.465, 21.88], [9.599, -0.021, 18.208], [9.58, 6.789, 19.046], [5.632, 4.937, 19.723], [4.318, 10.214, 21.398], [-0.36, 1.01, 16.525], [6.208, 6.77, 18.624], [8.321, 10.214, 22.981], [7.178, 4.962, 23.408], [3.085, 1.389, 16.126], [9.619, 1.462, 23.35], [4.368, 4.963, 23.356], [1.596, 6.711, 21.59], [5.731, 1.464, 21.881], [6.913, 5.244, 13.352], [4.99, 0.713, 15.364], [3.07, 6.71, 22.982], [3.067, 3.211, 22.981], [1.029, 10.196, 19.051], [9.564, 6.71, 21.39], [4.367, 8.461, 23.353], [1.436, 0.188, 17.143], [1.924, 4.961, 23.402], [2.448, 0.249, 14.529], [6.56, -0.144, 18.229], [8.323, 6.712, 22.982], [7.177, 8.468, 23.407], [0.677, 1.547, 19.709], [4.788, 3.227, 19.184], [0.35, 5.086, 19.55], [4.316, 6.712, 21.397], [9.619, 4.96, 23.347], [4.316, 3.212, 21.398], [1.596, 3.213, 21.585], [9.619, 8.457, 23.35], [1.18, 2.445, 16.237], [0.535, 8.289, 19.713], [9.426, 2.807, 17.494], [4.338, 6.643, 18.032], [8.111, 9.082, 17.593], [3.769, 3.099, 15.193], [6.846, 6.715, 21.597], [5.722, 4.025, 14.336], [6.278, 1.239, 16.722], [8.025, 0.229, 16.118], [7.972, 7.992, 19.316], [5.415, 8.372, 19.758], [8.034, 5.516, 18.34], [6.76, 0.882, 13.669], [4.203, 5.188, 13.331], [7.694, 6.857, 14.883], [1.054, 8.676, 13.285], [8.947, 4.954, 15.45], [7.576, 3.936, 11.656], [8.419, 1.784, 19.584], [1.205, 5.13, 16.84], [-0.199, 0.098, 14.71], [5.809, 2.709, 12.808], [3.521, 1.934, 12.878], [0.521, 4.247, 14.685], [2.94, 9.527, 19.027], [3.534, 5.414, 16.313], [5.56, 1.501, 19.912], [2.96, 7.291, 19.58]]}, "run_times": ["melt and quench of 2 cells with the learned potential PET-MAD, 64 runs (160 atoms): 2,532 to 5,174 s each on 4 vCPUs (AMD EPYC, Intel Xeon).", "r²SCAN relaxation, 127 runs (160 atoms): 103 to 1,049 s each on 16 vCPUs (AMD EPYC, Intel Xeon).", "HSE06 single point, 4 runs (160 atoms): 415 to 643 s each on 16 vCPUs (AMD EPYC)."]}